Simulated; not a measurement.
{"formula": "ScMgAg4", "space_group": "C2/m", "property": "optical response and colour of a metal", "method": {"name": "r²SCAN", "program": "dft", "known_error": "In our tests on 21 metals, its reflectance near 633 nm missed the measured one by 4 percentage points in the median, but by 19 to 28 in copper, TiN and AuAl₂, and in an earlier test by 38 in VN."}, "notes": ["The spectrum is that of independent particles, without local fields or spin–orbit coupling. The free electrons' damping isn't calculated, but taken as 0.1 eV. The transitions between bands are smeared by 0.1 eV, and their lifetimes, which would smooth peaks and dips, are left out.", "A reflectance is a flat surface's at normal incidence, and the colour is that of its mirror reflection in daylight. They and ε are means over polarisations. The film is free-standing and has that mean ε, and the sunlight is AM1.5G. The sphere is far smaller than the wavelength, and a value for a range is a mean over photon energy. The dip is the lowest clear local minimum from 390 to 750 nm, and its place is only rough.", "r²SCAN puts the filled d bands of Ag too high, so any transitions from them begin too low, in a true metal by some tenths of an eV.", "The lowest plasmon is taken as the first energy at which ε₁ rises through zero with an ε₂ under 2, or under 5 if that zero is sharp. The strongest peak of energy loss can lie far higher. Over 8 eV ε₁ often grazes zero, so the plasmon can be many eV wide, and another zero could have counted. Its energy hasn't been tested against measurement."], "structure": {"cell": {"a": 9.594, "b": 3.549, "c": 6.833, "beta": 110.11}, "sites": [["Sc", "2a", 0, 0, 0], ["Mg", "2c", 0, 0, 0.5], ["Ag", "4i", 0.3314, 0, 0.1703], ["Ag", "4i", 0.3363, 0, 0.6629]], "relaxed_in": "r²SCAN", "starting_structure": "a calculated one from the Alexandria database"}, "values": {"unscreened_plasma_energy_of_free_electrons_eV": 5.34, "least_unscreened_plasma_energy_over_polarisations_eV": 5.1, "polarisation_of_plasmon_and_onset": "in the direction in which the crystal conducts best", "lowest_plasmon_eV": 9.46, "interband_onset_eV": null, "reflectance_percent": {"450 nm": 48, "550 nm": 48, "633 nm": 55, "650 nm": 56}, "permittivity_at_633_nm": {"ε1": -4.3, "ε2": 13}, "dip_in_reflectance": {"wavelength_nm": 480, "reflectance_percent": 45}, "interband_ε2": {"0.5 eV": 37, "0.75 eV": 23, "1 eV": 31, "1.25 eV": 22, "1.5 eV": 17, "2 eV": 12, "3 eV": 13, "5 eV": 5.1}, "plasmonic_quality_−ε1/ε2_at_633_nm": 0.33, "colour_CIELAB": {"L*": 76, "a*": 5, "b*": 1, "C*": 5}, "sunlight_absorbed_by_an_opaque_piece_percent": 39, "daylight_through_a_10_nm_film_percent": 35, "width_of_hyperbolic_range_eV": 0.0, "absorption_of_a_small_sphere_in_water_um2_per_um3": {"400 to 700 nm": 20, "700 to 1350 nm": 6.4}, "mean_interband_ε2_from_800_to_2500_nm": 25}, "ground_state": {"method": "r²SCAN", "program": "dft", "energy_above_hull_meV_per_atom": 33, "magnetic_order": "none"}, "notes_on_the_results": {"notes": ["The free electrons' plasma energy is 5.34 eV (5.7 at 5° from c, 5.2 along b and 5.1 nearly perpendicular to the bc plane). The plasmon is given for light polarised in the direction in which the crystal conducts best. That polarisation's ε₁ first rises through zero at 2.23 eV, but with an ε₂ of 9.9 that is too damped to count as a plasmon. The lowest zero that is sharp, or has little loss, is the plasmon at 9.46 eV.", "Up to 8 eV, the mean ε₂ of the transitions between bands has a local peak of 14 at 2.8 eV. For light polarised in the direction in which the crystal conducts best, the ε₂ of the transitions between bands is already over 1 at 0.3 eV, the lowest energy that is looked at, so no onset is given. A clear window, in which it stays under 1 just above the plasmon, is looked for only where the plasmon lies under 5 eV.", "At 633 nm, depending on the polarisation, the reflectance runs from 52 to 59%, a contrast of 6 points by the unrounded values.", "The absorption of a small sphere of it in water has no strong, clear peak between 0.5 and 5 eV, but rises to 96 μm² per μm³ by 5 eV. The sphere's plasmon needs ε₁ near −3.5 and a small ε₂.", "From 2.15 eV to 2.84 eV, ε₁ is negative for one polarisation and positive for another. But to count as hyperbolic it has to be larger in size than ε₂ in both, and no such range is 0.05 eV wide. Within that stretch it comes nearest at 2.52 eV, where ε is −2.5 + 10i along b and 3.0 + 14i at 44° from c."]}, "run_times": {"this_property": ["r²SCAN single point with independent-particle optics (6 atoms, 576 k-points, 288-point k-mesh for the optics, 88 bands, k·p interpolation between the k-points): 2.1 min on 4 vCPUs (Intel Xeon)."]}}